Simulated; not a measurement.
{"formula": "La8Co2Ru", "space_group": "C2/m", "property": "relaxed structure and formation energy", "method": {"name": "r²SCAN", "program": "dft", "known_error": "On alloys and other crystals with few anions or none in our tests, it missed measured formation enthalpies by 0.05 eV per atom and volumes by 1.5% on average. Its competing phases and elements may have used any of our builds. Put on one zero, their energies agreed within 0.13 meV per atom in nine of ten, but about one magnetic run in fifty ended in another state."}, "notes": ["A learned potential took the relaxation's first steps, and DFT finished it. No distortion of lower symmetry was looked for, except any that an order of spins or orbitals brings, so the crystal may be unstable against one.", "The hull is built from a list of measured and predicted phases of these elements, in the same method. Most of those were relaxed by a learned potential and then loosely by DFT, which in a few left the potential's cell as it was.", "In our tests the cohesive energies of 22 transition metals missed by 0.4 eV per atom on average, and a compound carries its elements' errors in proportion.", "The states at the Fermi level are averaged over about 0.1 eV.", "A label such as La1 counts that element's sites, in the structure's order.", "The formation energy is relative to double hcp La, ferromagnetic fcc Co (lower in r²SCAN than its usual form) and hcp Ru.", "Our list of phases has no other structure of this formula, so none was compared.", "r²SCAN puts the magnetic metals Cr, Fe and Co too low in energy beside many of their compounds, so one that has been made can seem unstable, most of all where that element is among its competing phases. In our tests, the formation energies of CoSb, Co₂P, Zr₂Co, HfCo₂, FeGe, FeSi and Cr₃Si lay about 0.1 to 0.2 eV per atom above measured ones, but those of Pt's alloys with Cr or Fe (CrPt₃, FePt, FePt₃ and Fe₃Pt) lay about as far below."], "caution": "Some of these results are doubtful; see the notes after them.", "values": {"formation_energy_eV_per_atom": -0.054, "energy_above_hull_meV_per_atom": 89, "cohesive_energy_eV_per_atom": 4.34, "band_gap_eV": 0.0, "states_at_fermi_level_per_eV_per_atom": 0.83, "unenhanced_sommerfeld_coefficient_mJ_per_K2_per_mol_of_atoms": 1.95, "density_g_per_cm3": 6.38, "volume_Å3_per_atom": 31.45, "magnetic_order": "none", "dimensions_of_bonding": 3, "is_polar": false, "nearest_neighbours_Å": {"La–Co": 2.52, "La–Ru": 2.7}, "neighbours": {"La1": "1 Co at 2.52 Å, 1 Ru at 2.70 Å (Co–La–Ru 179°) and 9 La at 3.70 to 3.97 Å", "La2": "2 Co at 2.78 and 3.37 Å and 8 La at 3.65 to 4.08 Å", "La3": "2 Co at 2.67 and 3.31 Å, 1 Ru at 2.86 Å and 9 La at 3.65 to 4.08 Å", "Co": "7 La (4 at 2.52 to 2.78 and 3 at 3.31 to 3.37 Å)", "Ru": "6 La (2 at 2.70 and 4 at 2.86 Å) [octahedron, angles 81 to 99°]"}, "lowest_mixture_of_other_formulas": [{"formula": "La4Ru", "space_group": "I4_1/amd", "share_of_atoms": 0.455, "formation_energy_eV_per_atom": -0.244, "structure_is_from": "Alexandria"}, {"formula": "La4Co", "space_group": "I4_1/amd", "share_of_atoms": 0.303, "formation_energy_eV_per_atom": -0.05, "structure_is_from": "Alexandria"}, {"formula": "LaCo", "space_group": "P6_3/mmc", "share_of_atoms": 0.242, "formation_energy_eV_per_atom": -0.07, "structure_is_from": "our own calculations"}], "energy_above_that_mixture_meV_per_atom": 89}, "structure": {"cell": {"a": 12.428, "b": 8.678, "c": 6.567, "beta": 102.33}, "sites": [["La", "4i", 0.162, 0, 0.7843], ["La", "4i", 0.4078, 0, 0.24], ["La", "8j", 0.1266, 0.2133, 0.2859], ["Co", "4i", 0.3164, 0, 0.5905], ["Ru", "2a", 0, 0, 0]], "relaxed_in": "r²SCAN", "before_relaxation": {"source": "a calculated one from the Alexandria database", "space_group": "C2/m", "cell": {"a": 12.99, "b": 8.35, "c": 6.695, "beta": 105.55}, "sites": [["La", "4i", 0.1323, 0, 0.7401], ["La", "4i", 0.4058, 0, 0.2472], ["La", "8j", 0.1422, 0.2253, 0.2552], ["Co", "4i", 0.2903, 0, 0.5185], ["Ru", "2a", 0, 0, 0]]}}, "notes_on_the_results": {"notes": ["The crystal's relaxation moved far from the starting structure.", "No lower state came from starting with parallel or opposed spins."]}, "run_times": {"relaxation_and_ground_state": ["The learned potential PET-OMat, first guess at the structure, which DFT may not use (11 atoms): 10 s on 4 vCPUs (AMD EPYC).", "r²SCAN single point, 2 runs (11 atoms): 28 s (144 k-points, light settings) and 56 s (30 k-points, spin-polarised) on 4 vCPUs (Intel Xeon).", "r²SCAN single point, 11 runs (11 atoms): from 16 s to 45 s (both of those: 144 k-points, spin-polarised, light settings) on 16 vCPUs, summing to 4.4 min.", "r²SCAN relaxation (11 atoms, 135 k-points, 14 steps): 55 s on 16 vCPUs (AMD EPYC).", "r²SCAN single point with band energies (11 atoms, 144 k-points, bands at 205 k-points): 35 s on 16 vCPUs (AMD EPYC).", "Together these used 1.7 vCPU-hours."]}}